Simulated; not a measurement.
{"material": "amorphous Co₅₇Ni₂₇Y₁₆", "nominal_atomic_percent": {"Co": 57.0, "Ni": 27.0, "Y": 16.0}, "how_its_cells_were_made": "The learned potential PET-OMat-S 1.0 cooled 4 melts of about 100 atoms (starting temperature 1700 to 2000 K) at 13 to 16 K/ps, with its pressure corrected to DFT's, to 45% of their starting temperature, and then to 300 K in a few ps. VASP, in r²SCAN at one k-point, with collinear spin from a ferromagnetic start, then relaxed each glass's atoms and volume at 0 K. So fast a quench leaves more disorder than a real glass has, and the composition may really crystallise or unmix.", "cell": "Number 2 of 4. One cell's values scatter about the glass's.", "atoms_in_the_cell": {"Co": 58, "Ni": 27, "Y": 16}, "structure": {"method": "A learned potential's quench, relaxed in r²SCAN by VASP.", "cubic_cell_side_angstrom": 11.121, "positions_angstrom": {"Co": [[1.03, 8.95, 3.7], [2.96, 9.87, 2.93], [1.77, 0.54, 6.81], [9.91, 8.36, 4.77], [7.96, 6.94, 0.26], [3.65, 9.32, 11.06], [2.16, 8.08, 9.58], [5.12, 3.37, 7.78], [1.41, 2.72, 5.44], [1.72, 0.43, 4.23], [1.39, 1.44, 0.33], [10.84, 1.29, 9.94], [10.46, 6.29, 6.05], [3.28, 6.81, 0.07], [0.89, 7.0, 8.0], [4.69, 4.32, 3.55], [7.14, 0.75, 10.64], [6.94, 4.09, 3.94], [8.17, 5.33, 9.78], [8.21, 7.7, 8.94], [3.31, 2.4, 3.69], [4.37, 0.23, 4.01], [10.63, 0.11, 7.77], [6.59, 10.75, 4.05], [10.62, 1.28, 5.49], [8.02, 2.99, 10.88], [8.39, 9.69, 3.13], [6.74, 5.37, 1.88], [10.44, 10.64, 3.69], [7.23, 7.83, 2.36], [3.59, 3.84, 5.56], [3.8, 8.05, 2.04], [8.09, 7.22, 6.5], [8.01, 4.44, 6.49], [3.53, 1.46, 5.83], [6.76, 5.78, 7.9], [9.72, 3.53, 9.03], [1.26, 9.51, 7.76], [7.65, 10.15, 9.1], [6.61, 1.07, 8.15], [5.49, 2.08, 10.05], [7.34, 3.3, 8.55], [0.21, 2.28, 7.72], [7.26, 8.4, 4.7], [1.88, 1.06, 9.06], [4.37, 5.84, 1.92], [10.29, 3.94, 6.52], [9.44, 5.8, 7.99], [0.64, 4.73, 8.13], [4.16, 1.23, 8.13], [1.03, 3.24, 9.81], [1.69, 8.54, 0.93], [2.49, 3.05, 7.53], [2.66, 9.76, 5.37], [0.23, 10.08, 5.74], [3.62, 0.75, 10.76], [10.4, 3.22, 0.29], [8.86, 4.94, 0.88]], "Ni": [[5.91, 6.5, 3.92], [2.43, 5.2, 9.79], [3.22, 10.18, 8.83], [5.65, 7.38, 6.24], [8.83, 2.13, 7.02], [5.04, 8.91, 4.01], [8.94, 3.0, 4.73], [11.01, 4.98, 2.1], [10.92, 4.34, 4.4], [2.01, 4.5, 3.66], [3.21, 8.29, 7.23], [5.37, 10.73, 9.63], [8.66, 3.2, 2.36], [8.8, 1.12, 9.09], [1.47, 5.14, 5.96], [10.16, 8.38, 7.25], [1.82, 6.43, 2.0], [5.63, 7.46, 0.71], [3.05, 0.89, 1.97], [0.94, 10.67, 1.85], [0.44, 6.55, 3.93], [7.87, 9.22, 0.12], [1.09, 7.87, 5.88], [8.47, 0.99, 3.68], [3.39, 2.98, 9.7], [5.7, 5.0, 5.81], [1.5, 10.39, 10.61]], "Y": [[8.49, 10.51, 6.26], [3.26, 6.86, 4.52], [8.75, 5.88, 3.88], [5.48, 8.09, 9.26], [5.99, 2.33, 1.94], [3.61, 5.77, 7.66], [0.19, 2.25, 2.83], [10.2, 8.06, 1.88], [0.01, 5.97, 10.58], [5.73, 10.21, 1.46], [2.63, 3.84, 1.11], [6.25, 2.12, 5.54], [5.53, 4.86, 10.49], [5.14, 10.11, 6.62], [10.36, 9.35, 9.79], [9.26, 0.48, 1.07]]}}, "density": {"method": "The volume that VASP's r²SCAN gave after the learned potential's quench.", "known_error": "Against 31 measured amorphous metals it was 3% high on average, and its root-mean-square error in a change was 9%.", "g_per_cm3": 7.76}}